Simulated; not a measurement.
{"formula": "La4Zr3O12", "space_group": "P-1", "property": "dielectric response", "method": {"name": "r²SCAN perturbation theory, at 0 K", "program": "dft", "known_error": "In our tests against measurements, in r²SCAN, electronic permittivities under 5, in transition metals' compounds, were typically 10% off (4 crystals), and static ones from 20 to 40 were 16% off (20, mostly measured at room temperature)."}, "notes": ["The indices and the reflectance, at normal incidence, hold well below the gap and above the vibrations, and the polarisability is by Clausius and Mossotti's relation. A single permittivity is a mean over directions, and the single index and the reflectance follow from the mean electronic permittivity. The principal indices are listed lowest first, and the birefringence is their spread.", "Tensors have x along a and y in the plane of a and b, and a Born tensor is that of the atom at its site's listed position, with a row for each direction of the field. An element's sites are numbered in the structure's order.", "The listed frequencies are harmonic, at Γ and transverse, with each degenerate set given once. Stability away from Γ wasn't calculated.", "The remaining notes are on the crystal's structure and ground state.", "The gap in r²SCAN is typically 20 to 30% too narrow, by our tests."], "caution": "The crystal's structure or ground state is in some doubt; see the notes after the results.", "values": {"static_permittivity": 22.5, "electronic_permittivity": 4.36, "ionic_permittivity": 18.1, "refractive_index": 2.09, "principal_refractive_indices": [2.058, 2.09, 2.114], "birefringence": 0.056, "reflectance_below_the_gap": 0.124, "electronic_polarisability_Å3_per_formula_unit": 35.9, "static_permittivity_tensor": [[19.9, 1.7, -0.7], [1.7, 25.5, -1.6], [-0.7, -1.6, 22.1]], "electronic_permittivity_tensor": [[4.33, 0.02, -0.06], [0.02, 4.47, 0.02], [-0.06, 0.02, 4.27]], "born_charges_e": [{"site": "La1", "mean": 4.12, "tensor": [[4.25, -0.16, -0.21], [-0.36, 4.44, 0.16], [-0.13, 0.17, 3.65]]}, {"site": "La2", "mean": 4.16, "tensor": [[4.03, -0.2, 0.4], [-0.16, 3.89, -0.07], [0.44, -0.1, 4.55]]}, {"site": "Zr1", "mean": 5.64, "tensor": [[5.6, -0.34, -0.66], [-0.44, 5.99, -0.35], [-0.97, 0.15, 5.33]]}, {"site": "Zr2", "mean": 5.07, "tensor": [[4.98, 0.71, -0.25], [0.97, 5.42, 0.28], [-0.21, 0.08, 4.8]]}, {"site": "O1", "mean": -2.73, "tensor": [[-2.24, -0.06, -0.09], [0.02, -3.58, -1.34], [-0.02, -1.47, -2.38]]}, {"site": "O2", "mean": -2.63, "tensor": [[-2.08, 0.44, -0.32], [0.48, -3.0, 0.58], [-0.3, 0.62, -2.8]]}, {"site": "O3", "mean": -2.65, "tensor": [[-2.57, 0.16, -0.01], [0.19, -2.91, 0.52], [0.09, 0.59, -2.47]]}, {"site": "O4", "mean": -2.75, "tensor": [[-3.41, -0.49, 0.11], [-0.44, -2.38, 0.07], [0.09, -0.02, -2.45]]}, {"site": "O5", "mean": -2.7, "tensor": [[-2.5, -0.24, 0.11], [-0.33, -2.71, -0.19], [0.03, -0.05, -2.89]]}, {"site": "O6", "mean": -2.7, "tensor": [[-3.25, 0.02, 0.59], [-0.14, -2.16, 0.16], [0.49, 0.1, -2.67]]}], "infrared_active_frequencies_cm-1": [94, 120, 127, 131, 164, 178, 187, 210, 235, 242, 248, 273, 284, 298, 309, 324, 339, 348, 373, 387, 391, 440, 460, 474, 527, 532, 641], "permittivity_that_each_adds": [0.63, 0.97, 0.06, 0.13, 1.02, 1.14, 1.45, 0.61, 1.21, 0.05, 2.16, 1.87, 2.18, 1.2, 0.19, 0.13, 1.34, 0.62, 0.3, 0.0, 0.47, 0.06, 0.21, 0.03, 0.01, 0.07, 0.03], "other_optical_frequencies_cm-1": [93, 114, 118, 137, 154, 172, 182, 209, 226, 249, 253, 277, 288, 310, 333, 350, 360, 383, 397, 413, 435, 444, 482, 496, 575, 633, 687], "highest_polar_longitudinal_frequency_cm-1": 678}, "structure": {"cell": {"a": 6.545, "b": 6.63, "c": 6.856, "alpha": 99.53, "beta": 97.07, "gamma": 100.71}, "sites": [["La", "2i", 0.2941, 0.1359, 0.6011], ["La", "2i", 0.3801, 0.701, 0.871], ["Zr", "1a", 0, 0, 0], ["Zr", "2i", 0.1546, 0.5958, 0.3372], ["O", "2i", 0.006, 0.3111, 0.1427], ["O", "2i", 0.0803, 0.8875, 0.2807], ["O", "2i", 0.1611, 0.4363, 0.5769], ["O", "2i", 0.3059, 0.0599, 0.9381], ["O", "2i", 0.3943, 0.8055, 0.5568], ["O", "2i", 0.4108, 0.5848, 0.1891]], "relaxed_in": "r²SCAN", "starting_structure": "a guess, made by putting other elements into another crystal's structure, and relaxing or resizing it with learned potentials"}, "ground_state": {"method": "r²SCAN", "program": "dft", "energy_above_hull_meV_per_atom": 41, "magnetic_order": "none"}, "notes_on_the_results": {"notes": ["Of the 18.1 that the ions add to the mean permittivity, 2.18 comes from the vibration at 284 cm⁻¹ (kinetic energy 64% O and 32% Zr), 2.16 from that at 248 cm⁻¹ (46% Zr, 35% O and 19% La) and 1.87 from that at 273 cm⁻¹ (82% O and 10% La). The lowest vibration that adds 0.1 or more is at 94 cm⁻¹ (62% La and 30% Zr), and adds 0.63. The polar vibrations' mean frequency, weighted by what each adds and taken over inverse squares, is 205 cm⁻¹.", "The lowest optical vibration's kinetic energy is 72% La, 16% Zr and 12% O, and the highest one's 99% O.", "The structure's symmetry forbids piezoelectricity.", "The remaining notes are on the crystal's structure and ground state.", "Learned potentials relaxed some other structures of this formula and put them higher, and DFT didn't calculate them, so one may still be lower."]}, "run_times": {"this_property": ["r²SCAN DFPT Γ-point phonons, permittivity and Born charges with their ground state (19 atoms, 36 k-points, further k-points of its own for the field's response): 63 s on 16 vCPUs (AMD EPYC)."]}}